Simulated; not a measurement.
{"formula": "TaPt4Zn3", "space_group": "P4/mmm", "property": "plasma frequency and Fermi velocity", "method": {"name": "r²SCAN", "program": "The DFT code and BoltzTraP2 26.3.1", "known_error": "In our tests on 28 metals, its plasma frequencies missed the measured ones by 13% in the median and were mostly too high, most of all in the magnets Fe and FeSn, at 1.7 and 2.6 times the measured."}, "notes": ["BoltzTraP2 interpolated the bands from 180 irreducible k-points. The sums over the Fermi surface are at 300 K, without spin–orbit coupling. The plasma frequency is Drude's, unscreened. All electrons are taken to have one mean free path λ, which isn't calculated. Correlations that make electrons heavier are left out."], "values": {"plasma_frequency_eV": 5.84, "rms_fermi_velocity_1e5_m_per_s": 8.23, "resistivity_times_mean_free_path_1e-16_ohm_m2": 12.4, "lowest_plasma_frequency_eV": 5.7, "highest_plasma_frequency_eV": 6.1, "resistivity_times_mean_free_path_along_best_axis_1e-16_ohm_m2": 12.2, "resistivity_times_mean_free_path_along_worst_axis_1e-16_ohm_m2": 12.5}, "structure": {"cell": {"a": 2.847, "c": 14.476}, "sites": [["Ta", "1a", 0, 0, 0], ["Pt", "2h", 0.5, 0.5, 0.1348], ["Pt", "2h", 0.5, 0.5, 0.3791], ["Zn", "1b", 0, 0, 0.5], ["Zn", "2g", 0, 0, 0.26]], "relaxed_in": "r²SCAN", "starting_structure": "a calculated one from the Alexandria database"}, "ground_state": {"method": "r²SCAN", "program": "dft", "energy_above_hull_meV_per_atom": 9, "magnetic_order": "none"}, "notes_on_the_results": {"notes": ["The plasma frequency is 5.70 eV in the ab plane and 6.10 along c, with a root mean square of 5.84. On their own k-mesh, these sums have 0.28 states per eV and atom at the Fermi level.", "The resistivity times λ is 12.5 × 10⁻¹⁶ Ω m² in the ab plane and 12.2 along c, with a harmonic mean of 12.4."]}, "run_times": {"this_property": ["r²SCAN single point with band energies, 2 runs (8 atoms, 392 k-points): 14 s (bands at 84 k-points) and 21 s (bands at 180 k-points) on 4 vCPUs (AMD EPYC).", "r²SCAN single point with band energies (8 atoms, 392 k-points, bands at 320 k-points): 10 s on 16 vCPUs (AMD EPYC).", "BoltzTraP2, band interpolation and Boltzmann transport, 2 runs (8 atoms, 10 bands): 13 s (180 irreducible k-points) and 14 s (84 irreducible k-points) on 4 vCPUs (AMD EPYC).", "Together these used 6.8 vCPU-minutes."]}}